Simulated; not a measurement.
{"material": "amorphous SiO₂/largely crystalline HfO₂ with an oxide layer of 75% Nb and 25% Ac", "family": "dipole layers between amorphous silica and largely crystalline hafnia", "design": {"dopant": "Ac", "codopant": "Nb", "share": 75}, "added_cations_1e14_per_cm2": {"Ac": 1.81, "Nb": 5.44}, "method": "Learned potentials made this structure. NEP89 quenched the two films, and PET-MAD relaxed them, and then, with every mass set to 25 u, melted the middle of the stack at 5000 K, held it at 3200 K for 4.5 ps, cooled it to 1400 K in 9 ps and then to 100 K, and relaxed it. r²SCAN at 500 eV (PAW, Γ point, dipole correction) then relaxed it for up to 12 steps, towards 0.12 eV/Å. Atoms tagged 0 stayed where the potentials put them, and those tagged 2 moved as one body. The undoped stacks' and crystalline oxides' values were calculated beforehand in the DFT code, with the same PAW files. A threshold shift is the vacuum step of a blank, which is the same stack with a layer of HfO₂, less this stack's.", "check_against_measurements": "This method missed its check: for six elements, differences between mean shifts were 0.32 V off, where 0.25 was allowed and predicting no change gives 0.44. That supports a large change's direction, and not its size. The other quantities are unchecked. No measured shift was compared for Ac. No measured shift was compared for Nb.", "limits": "There is no silicon channel, gate metal or fixed charge, and the layer was put at the interface by hand. The potentials have no explicit long-range electrostatics. PET-MAD's energies favour large dipoles more than r²SCAN's do, so it probably exaggerates differences between layers. The slab's free faces can set its gap. The melt's height is fixed by an assumed volume for each oxide, which the added thickness mostly repeats.", "note": "This is one small glass. Its step scatters from glass to glass by 0.6 to 1.2 V, depending on the layer, so only the mean of many is a prediction. A state's shares are as the DFT code divides it among the atoms, and another division would give other shares.", "zero_of_the_shifts": "The blank only adds HfO₂ to HfO₂, which should shift nothing, yet its vacuum step lies 0.26 ± 0.05 V from that of the stack with no layer, for an unknown cause. So the zero of these shifts is unsure by about that much, and those from the blank were mostly more negative than the measured ones. This layer's mean shift is negative from the blank and positive from the stack with no layer, so the calculation doesn't show which way it moves a threshold.", "threshold_shift_of_all_cells_V": {"mean": -0.181, "standard_error": 0.074, "cells": 128, "mean_from_the_stack_with_no_layer": 0.084}, "r2SCAN": {"vacuum_step_hafnia_less_silica_eV": -1.056, "slab_gap_eV": 2.545, "highest_filled_state_shares": {"O": 0.95, "Si": 0.03, "Hf": 0.0, "Ac": 0.01, "Nb": 0.01}, "lowest_empty_state_shares": {"O": 0.29, "Si": 0.0, "Hf": 0.04, "Ac": 0.0, "Nb": 0.67}, "threshold_shift_V": -0.327, "largest_force_left_eV_per_angstrom": 0.053, "dopants": {"Ac": {"effective_coordination_number": 4.35, "oxygen_bond_angstrom": 2.451, "share_of_its_oxygens_on_Si": 0.67, "share_of_its_oxygens_on_Hf": 0.0}, "Nb": {"effective_coordination_number": 4.62, "oxygen_bond_angstrom": 1.925, "share_of_its_oxygens_on_Si": 0.17, "share_of_its_oxygens_on_Hf": 0.58}}, "Si_O_Si_bridges": 43, "oxygens_on_one_Si": 10, "O_O_bonds": 0}, "structure_from_the_learned_potentials": {"cell_angstrom": [10.5, 10.5, 30.0], "elements": "O O O O O O O O Si O Si O O O Si O Si O O Si O Si O O Si Si Si O O O Si O O O Si O Si O O O Si O O O O O O O O Si Si Si Si O Si O O O O Si O O Si O Si O Si O O O Si Si Hf O O Hf Hf O O O O Hf O O O O O Hf O Hf O O O O Hf O O Hf O Hf O Hf O O O O O O Hf O O O O Hf Hf Hf O Hf O O Hf O O O Hf O Hf O O O Hf Hf O O Hf O Hf O O O Hf O Hf O O O O O O O Ac Nb O Nb O Nb Nb Nb O O O O Nb O O O Ac O O O", "tags": "00101010110110110010100000011110010101010110100010100010111100111010101121212222121221211112112121121212221122221211212211212212212211211112121111111111111111111111111111", "positions_angstrom": [[5.346, 7.885, 5.615], [6.791, 5.822, 6.016], [4.476, 0.274, 12.102], [0.037, 2.566, 6.831], [4.536, 2.814, 9.757], [3.437, 4.273, 8.25], [9.502, 5.181, 10.199], [1.665, 0.792, 5.863], [5.124, 9.728, 11.092], [7.162, 2.126, 10.312], [1.586, 2.216, 6.625], [6.928, 4.606, 9.66], [1.455, 8.849, 11.893], [2.336, 8.826, 7.361], [7.22, 0.653, 9.628], [1.789, 2.88, 10.188], [7.77, 0.373, 6.464], [4.191, 5.452, 5.991], [5.814, 3.857, 11.866], [1.474, 7.513, 7.838], [3.871, 1.926, 14.169], [8.383, 5.905, 6.285], [7.542, 0.557, 8.059], [5.347, 9.317, 7.811], [9.937, 8.491, 6.075], [5.214, 8.133, 8.926], [2.143, 9.734, 6.0], [9.49, 1.552, 14.848], [6.307, 8.839, 11.864], [4.287, 8.604, 10.194], [1.462, 10.024, 13.026], [5.153, 6.782, 8.011], [8.458, 3.424, 8.15], [2.54, 3.401, 12.458], [2.932, 2.97, 9.065], [1.507, 2.259, 19.026], [5.375, 6.476, 6.414], [8.641, 7.529, 11.31], [8.534, 5.994, 7.91], [3.112, 6.692, 11.671], [9.028, 3.075, 6.652], [5.7, 4.53, 17.263], [10.378, 2.959, 12.068], [8.937, 9.77, 6.164], [0.504, 6.477, 11.764], [9.098, 7.178, 5.538], [3.725, 9.862, 5.559], [1.899, 6.135, 7.058], [5.728, 0.124, 9.92], [8.52, 4.809, 9.02], [7.576, 8.576, 10.781], [2.922, 4.879, 6.819], [5.168, 9.394, 6.183], [10.449, 7.977, 7.529], [10.053, 0.232, 15.514], [0.84, 8.941, 5.296], [6.722, 7.932, 9.563], [1.527, 0.947, 12.204], [8.176, 10.059, 10.418], [1.35, 2.521, 11.726], [6.382, 10.398, 5.75], [2.355, 1.893, 8.011], [1.734, 7.366, 11.168], [2.88, 9.912, 13.845], [3.039, 3.291, 13.96], [8.192, 1.866, 5.956], [4.119, 0.416, 13.676], [2.261, 3.598, 6.027], [1.643, 7.396, 9.486], [8.988, 4.465, 5.8], [9.454, 6.099, 11.579], [6.017, 3.366, 10.332], [3.915, 2.394, 24.279], [4.946, 5.854, 19.457], [2.626, 4.147, 24.649], [2.926, 9.407, 20.595], [1.25, 4.146, 23.179], [0.128, 9.396, 22.882], [7.907, 5.889, 22.688], [7.902, 9.391, 22.688], [6.763, 4.148, 20.985], [3.912, 9.394, 24.28], [9.285, 4.009, 20.868], [5.381, 5.895, 22.881], [5.066, 7.644, 24.7], [1.542, 7.692, 21.097], [2.654, 9.394, 22.696], [5.594, 3.887, 19.279], [9.995, 5.877, 19.363], [0.165, 3.953, 19.413], [6.927, 9.577, 18.996], [7.872, 7.643, 24.64], [4.056, 0.625, 20.952], [3.278, 4.294, 17.09], [1.249, 7.647, 23.181], [6.706, 7.705, 21.045], [2.621, 0.644, 24.651], [8.174, 9.374, 20.611], [3.11, 9.265, 16.464], [3.918, 5.894, 24.277], [9.563, 2.257, 18.927], [6.501, 4.145, 23.174], [9.25, 7.661, 20.921], [10.312, 7.647, 24.704], [5.068, 4.144, 24.702], [2.624, 7.647, 24.652], [2.191, 6.578, 18.869], [0.302, 4.381, 17.396], [9.16, 9.394, 24.272], [2.658, 5.898, 22.696], [0.13, 2.396, 22.883], [5.376, 9.396, 22.884], [1.575, 4.223, 20.86], [9.162, 2.395, 24.273], [5.505, 0.607, 19.507], [8.27, 8.462, 17.334], [5.064, 0.645, 24.704], [2.909, 2.324, 20.537], [7.87, 0.647, 24.637], [10.311, 0.645, 24.701], [0.257, 7.691, 19.566], [4.069, 7.716, 20.838], [7.873, 4.147, 24.65], [4.05, 4.01, 20.74], [6.494, 0.646, 23.172], [7.904, 2.403, 22.689], [5.578, 7.771, 19.33], [0.133, 5.897, 22.888], [10.315, 4.143, 24.703], [9.354, 0.574, 20.602], [1.247, 0.646, 23.179], [9.162, 5.893, 24.275], [0.428, 9.98, 14.286], [6.358, 8.682, 16.626], [6.496, 7.646, 23.171], [0.384, 7.792, 17.325], [3.189, 5.893, 20.621], [4.373, 9.446, 19.018], [8.918, 9.669, 15.958], [2.656, 2.392, 22.697], [8.166, 5.848, 20.422], [5.378, 2.396, 22.883], [8.162, 2.323, 20.557], [6.797, 0.601, 21.097], [7.78, 4.564, 18.658], [6.294, 5.648, 15.255], [3.924, 4.606, 14.376], [8.697, 5.336, 12.743], [9.52, 9.274, 18.907], [6.804, 2.158, 19.088], [5.122, 6.037, 12.523], [4.611, 5.584, 16.063], [8.575, 6.696, 16.432], [0.237, 0.717, 19.009], [7.434, 7.042, 18.754], [2.185, 7.849, 17.375], [4.791, 8.782, 15.704], [7.665, 5.117, 16.788], [4.373, 7.127, 17.205], [1.47, 0.555, 20.855], [4.322, 2.226, 18.996], [4.555, 7.333, 14.592], [1.69, 4.623, 16.292], [1.678, 3.361, 14.883], [5.277, 10.288, 14.616], [1.684, 9.265, 18.94], [8.5, 3.055, 13.39], [8.394, 3.907, 15.726], [0.274, 0.518, 17.075], [2.201, 6.406, 15.907]]}, "structure_after_r2SCAN": {"cell_angstrom": [10.5, 10.5, 30.0], "elements": "O O O O O O O O Si O Si O O O Si O Si O O Si O Si O O Si Si Si O O O Si O O O Si O Si O O O Si O O O O O O O O Si Si Si Si O Si O O O O Si O O Si O Si O Si O O O Si Si Hf O O Hf Hf O O O O Hf O O O O O Hf O Hf O O O O Hf O O Hf O Hf O Hf O O O O O O Hf O O O O Hf Hf Hf O Hf O O Hf O O O Hf O Hf O O O Hf Hf O O Hf O Hf O O O Hf O Hf O O O O O O O Ac Nb O Nb O Nb Nb Nb O O O O Nb O O O Ac O O O", "tags": "00101010110110110010100000011110010101010110100010100010111100111010101121212222121221211112112121121212221122221211212211212212212211211112121111111111111111111111111111", "positions_angstrom": [[5.346, 7.885, 5.615], [6.791, 5.822, 6.016], [4.428, 0.236, 12.055], [0.037, 2.566, 6.831], [4.522, 2.793, 9.753], [3.437, 4.273, 8.25], [9.507, 5.198, 10.178], [1.665, 0.792, 5.863], [5.128, 9.714, 11.07], [7.175, 2.123, 10.292], [1.586, 2.216, 6.625], [6.914, 4.603, 9.659], [1.483, 8.803, 11.808], [2.336, 8.826, 7.361], [7.227, 0.649, 9.619], [1.692, 2.936, 10.074], [7.77, 0.373, 6.464], [4.191, 5.452, 5.991], [5.842, 3.768, 11.866], [1.474, 7.513, 7.838], [3.98, 1.963, 14.073], [8.383, 5.905, 6.285], [7.542, 0.557, 8.059], [5.347, 9.317, 7.811], [9.937, 8.491, 6.075], [5.214, 8.133, 8.926], [2.143, 9.734, 6.0], [9.322, 1.485, 14.651], [6.329, 8.854, 11.846], [4.294, 8.587, 10.19], [1.339, 10.028, 12.863], [5.153, 6.782, 8.011], [8.458, 3.424, 8.15], [2.53, 3.234, 12.287], [2.932, 2.97, 9.065], [1.282, 2.062, 18.738], [5.375, 6.476, 6.414], [8.7, 7.571, 11.242], [8.534, 5.994, 7.91], [3.125, 6.626, 11.585], [9.028, 3.075, 6.652], [5.483, 4.389, 16.971], [10.303, 3.024, 11.953], [8.937, 9.77, 6.164], [0.498, 6.443, 11.783], [9.098, 7.178, 5.538], [3.725, 9.862, 5.559], [1.899, 6.135, 7.058], [5.735, 0.127, 9.916], [8.52, 4.809, 9.02], [7.598, 8.591, 10.762], [2.922, 4.879, 6.819], [5.168, 9.394, 6.183], [10.449, 7.977, 7.529], [9.844, 0.136, 15.27], [0.84, 8.941, 5.296], [6.732, 7.944, 9.548], [1.329, 0.896, 11.962], [8.191, 10.076, 10.409], [1.236, 2.5, 11.585], [6.382, 10.398, 5.75], [2.355, 1.893, 8.011], [1.738, 7.3, 11.142], [2.704, 10.088, 13.774], [3.014, 3.22, 13.784], [8.192, 1.866, 5.956], [4.048, 0.428, 13.611], [2.261, 3.598, 6.027], [1.625, 7.355, 9.466], [8.988, 4.465, 5.8], [9.439, 6.11, 11.559], [6.011, 3.342, 10.315], [3.708, 2.176, 23.962], [4.745, 5.656, 19.172], [2.419, 3.93, 24.332], [2.734, 9.205, 20.284], [1.043, 3.928, 22.862], [-0.079, 9.179, 22.565], [7.7, 5.672, 22.371], [7.695, 9.173, 22.37], [6.535, 3.914, 20.686], [3.705, 9.176, 23.962], [9.07, 3.826, 20.574], [5.174, 5.677, 22.564], [4.859, 7.426, 24.383], [1.352, 7.461, 20.79], [2.447, 9.177, 22.379], [5.364, 3.689, 18.961], [9.746, 5.675, 19.031], [-0.057, 3.765, 19.115], [6.725, 9.383, 18.72], [7.665, 7.425, 24.323], [3.846, 0.429, 20.649], [3.075, 4.173, 16.89], [1.042, 7.429, 22.864], [6.519, 7.468, 20.71], [2.414, 0.427, 24.333], [7.965, 9.17, 20.308], [2.83, 9.117, 16.237], [3.711, 5.676, 23.96], [9.337, 2.08, 18.638], [6.294, 3.928, 22.857], [9.047, 7.454, 20.631], [10.105, 7.429, 24.387], [4.861, 3.927, 24.384], [2.417, 7.43, 24.335], [1.951, 6.358, 18.571], [0.096, 4.178, 17.097], [8.953, 9.176, 23.954], [2.45, 5.68, 22.378], [-0.077, 2.179, 22.566], [5.169, 9.179, 22.567], [1.363, 4.02, 20.553], [8.955, 2.178, 23.955], [5.295, 0.417, 19.208], [8.11, 8.297, 17.006], [4.857, 0.428, 24.386], [2.702, 2.134, 20.222], [7.664, 0.429, 24.319], [10.104, 0.428, 24.383], [0.04, 7.463, 19.285], [3.878, 7.53, 20.51], [7.666, 3.93, 24.332], [3.836, 3.809, 20.435], [6.286, 0.428, 22.854], [7.697, 2.186, 22.371], [5.368, 7.578, 18.98], [-0.074, 5.68, 22.57], [10.108, 3.926, 24.385], [9.144, 0.385, 20.3], [1.04, 0.428, 22.862], [8.955, 5.676, 23.957], [0.242, 9.904, 14.057], [6.16, 8.489, 16.424], [6.289, 7.428, 22.853], [0.148, 7.612, 17.008], [2.986, 5.702, 20.312], [4.166, 9.272, 18.695], [8.697, 9.561, 15.663], [2.449, 2.174, 22.38], [7.932, 5.654, 20.118], [5.171, 2.179, 22.566], [7.932, 2.157, 20.237], [6.592, 0.403, 20.787], [7.513, 4.367, 18.417], [6.08, 5.682, 15.072], [3.804, 4.586, 14.164], [8.551, 5.392, 12.66], [9.319, 9.064, 18.628], [6.579, 1.958, 18.771], [5.22, 6.048, 12.419], [4.385, 5.507, 15.854], [8.417, 6.561, 16.093], [0.01, 0.527, 18.754], [7.217, 6.827, 18.389], [1.94, 7.676, 17.098], [4.569, 8.701, 15.553], [7.442, 5.037, 16.562], [4.148, 7.033, 17.02], [1.259, 0.34, 20.545], [4.095, 2.023, 18.685], [4.312, 7.319, 14.398], [1.505, 4.457, 16.033], [1.642, 3.154, 14.681], [5.147, 10.226, 14.561], [1.468, 9.037, 18.667], [8.32, 3.017, 13.163], [8.099, 3.785, 15.53], [0.061, 0.344, 16.838], [2.082, 6.234, 15.634]]}, "run_times": ["melt and quench of 2 cells with the learned potential PET-MAD, 64 runs (170 atoms): 3,037 to 6,193 s each on 4 vCPUs (AMD EPYC, Intel Xeon).", "r²SCAN relaxation, 128 runs (170 atoms): 350 to 2,711 s each on 16 vCPUs (AMD EPYC, Intel Xeon).", "HSE06 single point, 4 runs (170 atoms): 1,071 to 3,193 s each on 16 vCPUs (AMD EPYC, Intel Xeon)."]}